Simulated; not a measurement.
{"formula": "Pu3Pb", "space_group": "Pm-3m", "property": "electric field gradients and quadrupole couplings", "method": {"name": "r²SCAN", "program": "dft", "known_error": "In our tests on 74 crystals, none a known magnet or with a U, 83 quadrupole couplings lay typically 10% from the measured ones, but small ones can be far off, and in four salts with nearly degenerate d orbitals Fe's Mössbauer splittings were mostly 1.6 to 3 times too large."}, "notes": ["The gradients are for atoms at rest. Vzz is the tensor's principal value of largest size, in 10²¹ V/m², and η its asymmetry.", "Nothing at Pu counts as a value, since the f shell may be partly filled, and this calculation can't be relied on for which of its orbitals are filled.", "Vzz at other sites: Pb 0 by symmetry.", "Spin–orbit coupling is left out, which can move the gradients at and beside Pu and Pb. In our tests it moved some heavy elements' by next to nothing, and Bi's in Bi₂Se₃ by over half.", "The gradients are those of the magnetic state, whose order, uneven filling of the orbitals or slight distortion can give a site a gradient or an asymmetry that the structure's symmetry forbids.", "The remaining notes are on the crystal's structure and ground state.", "A partly filled 5f shell has several states in r²SCAN, and a calculation can end in one that is up to 0.1 eV per atom above the lowest, with another gap and another ranking of the magnetic orders. In our tests, r²SCAN's volumes for metals with moments on plutonium ran from 6% too small to 10% too large.", "The ground state's moments on plutonium are the spins alone, without the orbital moments that spin–orbit coupling brings. The real moments on plutonium, and their order, may be quite different, and in many such metals they vanish.", "DFT can miss strong correlation in the 5f bands of plutonium, so the real states at the Fermi level may be quite different.", "r²SCAN can give a metal moments that are too large, or that the real one lacks, and can choose the wrong order."], "caution": "Some of these results are doubtful; see the notes after them.", "structure": {"cell": {"a": 4.816}, "sites": [["Pu", "3c", 0, 0.5, 0.5], ["Pb", "1a", 0, 0, 0]], "relaxed_in": "r²SCAN", "starting_structure": "a measured one from the Crystallography Open Database"}, "values": {"sites": null}, "ground_state": {"method": "r²SCAN", "program": "dft", "energy_above_hull_meV_per_atom": 0, "magnetic_order": "ferromagnetic"}, "notes_on_the_results": {"notes": ["At Pu, Vzz = +21.8 along ⟨100⟩ and η = 0.", "At another element's site that isn't called unsure, a coarser mesh of k-points may change the gradient by up to a quarter, or by 0.04 × 10²¹ V/m² where it is small.", "The remaining notes are on the crystal's structure and ground state.", "Its volume ends 5% larger than in the measured structure from which it began, which is beyond the usual error.", "Spin–orbit coupling takes the ground state's density of states at the Fermi level from 2.31 to 1.11 per eV per atom. So large a change may come from a sharp peak, and is then unreliable."]}, "run_times": {"this_property": ["r²SCAN single point with electric field gradients (4 atoms, 9,826 k-points, spin-polarised, 800 eV cutoff): 90 s on 16 vCPUs (AMD EPYC).", "r²SCAN single point with electric field gradients (4 atoms, 3,456 k-points, spin-polarised, 800 eV cutoff): 2.0 min on 4 vCPUs (AMD EPYC).", "Together these used 32 vCPU-minutes."]}}